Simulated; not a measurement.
{"material": "amorphous SiO₂/largely crystalline HfO₂ with an oxide layer of 75% Y and 25% Gd", "family": "dipole layers between amorphous silica and largely crystalline hafnia", "design": {"dopant": "Y", "codopant": "Gd", "share": 25}, "added_cations_1e14_per_cm2": {"Gd": 1.81, "Y": 5.44}, "method": "Learned potentials made this structure. NEP89 quenched the two films, and PET-MAD relaxed them, and then, with every mass set to 25 u, melted the middle of the stack at 5000 K, held it at 3200 K for 4.5 ps, cooled it to 1400 K in 9 ps and then to 100 K, and relaxed it. r²SCAN in VASP at 420 eV (PAW, Γ point, dipole correction) then relaxed it for up to 12 steps, towards 0.12 eV/Å. Atoms tagged 0 stayed where the potentials put them, and those tagged 2 moved as one body. A threshold shift is the vacuum step of a blank, which is the same stack with a layer of HfO₂, less this stack's. The learned potential is poor for open 4f shells, so it melted Y in place of Gd, and only the DFT relaxation tells the two apart. There Gd is trivalent, with its 4f electrons held in the core, so their levels are left out of the gap. Our DFT code has no PAW file of Eu, Gd or Yb with 4f in the core, so VASP calculated these cells. The undoped ones are our DFT code's.", "check_against_measurements": "This method missed its check: for six elements, differences between mean shifts were 0.32 V off, where 0.25 was allowed and predicting no change gives 0.44. That supports a large change's direction, and not its size. The other quantities are unchecked. Measured with Gd alone, in other stacks: about −0.35 V from a cap of unknown dose, though +0.11 V without the gate's silicon overlayer (Caraveo-Frescas et al., Applied Physics Letters, 2012). Measured with Y alone, in other stacks: −0.14 V for 0.1 nm of its oxide, and −0.22 V for 0.7 nm (Zheng et al., IEEE Transactions on Electron Devices, 2022).", "limits": "There is no silicon channel, gate metal or fixed charge, and the layer was put at the interface by hand. The potentials have no explicit long-range electrostatics. PET-MAD's energies favour large dipoles more than r²SCAN's do, so it probably exaggerates differences between layers. The slab's free faces can set its gap. The melt's height is fixed by an assumed volume for each oxide, which the added thickness mostly repeats.", "note": "This is one small glass. Its step scatters from glass to glass by 0.6 to 1.2 V, depending on the layer, so only the mean of many is a prediction. A state's shares are of its weight inside VASP's PAW spheres, and another division would give other shares.", "zero_of_the_shifts": "The blank only adds HfO₂ to HfO₂, which should shift nothing, yet its vacuum step lies 0.26 ± 0.05 V from that of the stack with no layer, for an unknown cause. So the zero of these shifts is unsure by about that much, and those from the blank were mostly more negative than the measured ones.", "threshold_shift_of_all_cells_V": {"mean": -0.417, "standard_error": 0.066, "cells": 128, "mean_from_the_stack_with_no_layer": -0.152}, "r2SCAN": {"vacuum_step_hafnia_less_silica_eV": -1.441, "slab_gap_eV": 3.992, "highest_filled_state_shares": {"O": 0.93, "Si": 0.0, "Hf": 0.03, "Gd": 0.0, "Y": 0.04}, "lowest_empty_state_shares": {"O": 0.15, "Si": 0.0, "Hf": 0.85, "Gd": 0.0, "Y": 0.0}, "threshold_shift_V": -0.151, "largest_force_left_eV_per_angstrom": 0.175, "dopants": {"Gd": {"effective_coordination_number": 5.48, "oxygen_bond_angstrom": 2.332, "share_of_its_oxygens_on_Si": 0.09, "share_of_its_oxygens_on_Hf": 0.91}, "Y": {"effective_coordination_number": 5.13, "oxygen_bond_angstrom": 2.258, "share_of_its_oxygens_on_Si": 0.39, "share_of_its_oxygens_on_Hf": 0.64}}, "Si_O_Si_bridges": 43, "oxygens_on_one_Si": 10, "O_O_bonds": 0}, "structure_from_the_learned_potentials": {"cell_angstrom": [10.5, 10.5, 29.0], "elements": "O O O Si O Si O Si O O O Si Si O Si O Si O O Si O O O Si Si O O O Si Si O Si O Si O Si O Si O Si O O Si O Si O O O O Si O O O O O O O O O O Si O Si O Si O O O O O Si O O O O O Hf O Hf Hf Hf Hf O O O O Hf O O Hf O O Hf O O Hf O O Hf O O O Hf O O O O Hf O Hf Hf O O O Hf O Hf O Hf O Hf O O Hf O O O O O O O O O O Hf Hf O Hf O Hf O O Hf O O Gd Y O Y Gd O O O Y Y O O Y O O O O O Y", "tags": "00010110010111000001011011011100011010101001101101001010110000110101000111112111221121212222221222112111212122122211121211122221211211212212211211111111111111111111", "positions_angstrom": [[5.747, 2.725, 7.532], [1.735, 3.892, 5.563], [0.318, 4.396, 7.71], [6.18, 3.195, 9.046], [6.294, 5.914, 7.392], [5.048, 4.496, 11.489], [1.668, 4.094, 10.212], [0.259, 4.372, 6.082], [9.318, 0.576, 5.301], [2.002, 6.993, 15.651], [5.131, 6.697, 5.296], [9.603, 9.676, 10.577], [0.637, 4.954, 9.232], [2.106, 3.436, 12.988], [8.843, 1.992, 5.962], [10.344, 5.91, 5.679], [7.461, 5.685, 8.494], [9.013, 8.357, 5.941], [1.593, 8.544, 7.665], [6.939, 8.136, 10.268], [6.5, 4.325, 5.341], [5.538, 8.822, 9.796], [4.924, 0.559, 11.714], [5.953, 2.95, 5.943], [1.483, 8.027, 9.198], [6.718, 7.935, 11.904], [3.918, 0.04, 8.528], [9.781, 5.038, 10.154], [9.811, 5.126, 11.803], [4.184, 8.943, 8.885], [9.634, 3.344, 5.472], [9.035, 6.769, 6.143], [1.346, 0.962, 8.334], [2.07, 4.527, 11.777], [3.94, 2.383, 18.1], [6.416, 5.857, 5.762], [0.313, 8.708, 10.048], [2.049, 9.017, 6.183], [6.414, 1.984, 10.067], [10.226, 0.905, 8.365], [7.103, 6.622, 9.747], [4.352, 7.884, 7.635], [3.193, 3.701, 6.291], [1.291, 6.429, 9.096], [7.219, 6.548, 12.734], [0.735, 9.336, 5.325], [2.956, 8.409, 9.811], [6.18, 5.425, 12.181], [9.304, 1.963, 7.531], [5.519, 0.115, 15.35], [8.743, 6.346, 7.716], [9.842, 10.011, 7.638], [8.749, 6.282, 12.256], [4.4, 3.028, 5.378], [8.193, 9.06, 9.967], [3.531, 5.275, 6.772], [5.19, 4.222, 9.88], [9.565, 3.801, 12.65], [7.236, 1.981, 5.626], [2.794, 10.474, 6.29], [9.833, 9.723, 6.038], [7.792, 6.409, 5.188], [6.04, 1.694, 11.656], [7.346, 1.425, 12.516], [3.943, 6.858, 6.398], [9.783, 0.673, 9.903], [7.516, 4.09, 8.811], [9.526, 9.732, 12.156], [2.828, 7.73, 5.585], [3.059, 2.506, 7.413], [2.815, 0.906, 7.643], [6.512, 9.786, 14.268], [2.405, 0.09, 19.616], [1.866, 1.988, 15.309], [0.672, 9.372, 14.992], [0.899, 4.998, 18.704], [0.431, 5.6, 23.382], [0.591, 2.403, 17.832], [0.331, 1.354, 19.623], [2.038, 9.065, 18.36], [2.182, 8.265, 22.277], [7.43, 5.601, 23.382], [2.539, 9.957, 16.684], [8.928, 5.598, 19.281], [7.432, 6.853, 21.798], [5.618, 2.817, 20.188], [9.18, 8.264, 22.28], [9.372, 2.788, 20.102], [7.429, 4.129, 21.994], [5.677, 3.014, 22.284], [0.43, 9.38, 21.994], [9.179, 4.453, 23.809], [7.432, 0.349, 23.388], [7.428, 1.603, 21.806], [4.523, 7.706, 15.265], [0.43, 0.348, 23.388], [5.685, 9.702, 23.809], [2.18, 4.451, 23.811], [2.302, 3.6, 18.138], [0.872, 5.602, 12.18], [7.433, 9.382, 21.991], [0.306, 7.757, 17.966], [7.316, 6.768, 19.713], [8.931, 0.384, 19.531], [5.675, 1.645, 23.76], [8.615, 8.553, 15.99], [2.178, 6.893, 23.749], [0.206, 6.604, 19.662], [5.68, 6.896, 23.752], [3.929, 5.601, 23.38], [4.154, 1.269, 19.728], [3.927, 4.128, 21.992], [9.178, 9.7, 23.812], [9.182, 1.643, 23.76], [3.742, 6.229, 16.481], [5.812, 5.5, 19.592], [6.56, 7.851, 16.013], [2.178, 1.641, 23.762], [2.706, 8.774, 14.85], [5.678, 4.455, 23.806], [0.782, 0.557, 16.097], [5.638, 8.002, 20.212], [5.178, 3.049, 12.265], [2.178, 3.011, 22.287], [0.43, 6.852, 21.796], [3.93, 6.854, 21.796], [2.183, 9.699, 23.807], [0.337, 10.361, 18.021], [9.183, 6.894, 23.754], [3.556, 5.187, 18.495], [2.116, 7.685, 20.095], [0.43, 1.601, 21.805], [3.618, 7.732, 17.996], [5.877, 0.394, 19.411], [9.178, 3.013, 22.286], [4.125, 6.766, 19.707], [3.927, 1.602, 21.804], [5.683, 8.265, 22.278], [7.488, 2.932, 18.09], [3.932, 0.348, 23.387], [3.935, 9.381, 21.993], [9.152, 8.016, 20.136], [7.387, 1.689, 19.682], [0.43, 4.128, 21.994], [7.276, 7.681, 17.982], [9.452, 3.993, 17.912], [8.504, 0.154, 13.742], [10.03, 4.915, 15.917], [4.875, 9.227, 12.65], [10.311, 7.164, 15.697], [5.867, 9.708, 16.646], [5.577, 1.729, 15.452], [3.351, 4.224, 16.131], [5.565, 3.987, 17.974], [0.203, 3.366, 14.397], [2.933, 8.531, 12.982], [2.116, 2.736, 20.044], [3.748, 2.567, 14.499], [4.068, 10.418, 14.543], [3.587, 5.15, 11.74], [9.727, 1.452, 15.119], [5.732, 5.899, 16.706], [7.162, 6.86, 14.288], [8.885, 9.174, 18.161]]}, "structure_after_r2SCAN": {"cell_angstrom": [10.5, 10.5, 29.0], "elements": "O O O Si O Si O Si O O O Si Si O Si O Si O O Si O O O Si Si O O O Si Si O Si O Si O Si O Si O Si O O Si O Si O O O O Si O O O O O O O O O O Si O Si O Si O O O O O Si O O O O O Hf O Hf Hf Hf Hf O O O O Hf O O Hf O O Hf O O Hf O O Hf O O O Hf O O O O Hf O Hf Hf O O O Hf O Hf O Hf O Hf O O Hf O O O O O O O O O O Hf Hf O Hf O Hf O O Hf O O Gd Y O Y Gd O O O Y Y O O Y O O O O O Y", "tags": "00010110010111000001011011011100011010101001101101001010110000110101000111112111221121212222221222112111212122122211121211122221211211212212211211111111111111111111", "positions_angstrom": [[5.747, 2.725, 7.532], [1.735, 3.892, 5.563], [0.318, 4.396, 7.71], [6.151, 3.193, 9.043], [6.294, 5.914, 7.392], [4.868, 4.418, 11.414], [1.511, 4.052, 10.088], [0.259, 4.372, 6.082], [9.318, 0.576, 5.301], [1.37, 6.605, 15.027], [5.131, 6.697, 5.296], [9.543, 9.674, 10.533], [0.579, 5.029, 9.167], [1.746, 3.103, 12.656], [8.843, 1.992, 5.962], [10.344, 5.91, 5.679], [7.461, 5.685, 8.494], [9.013, 8.357, 5.941], [1.593, 8.544, 7.665], [6.917, 8.148, 10.236], [6.5, 4.325, 5.341], [5.495, 8.845, 9.814], [4.448, 0.625, 11.642], [5.953, 2.95, 5.943], [1.475, 8.055, 9.208], [6.655, 7.928, 11.859], [3.918, 0.04, 8.528], [9.68, 5.231, 9.994], [9.62, 5.074, 11.622], [4.178, 8.956, 8.846], [9.634, 3.344, 5.472], [9.035, 6.769, 6.143], [1.346, 0.962, 8.334], [1.857, 4.362, 11.665], [3.279, 1.88, 17.485], [6.416, 5.857, 5.762], [0.289, 8.733, 10.023], [2.049, 9.017, 6.183], [6.262, 1.941, 10.048], [10.226, 0.905, 8.365], [7.063, 6.632, 9.727], [4.352, 7.884, 7.635], [3.193, 3.701, 6.291], [1.329, 6.457, 9.097], [7.06, 6.467, 12.582], [0.735, 9.336, 5.325], [2.967, 8.44, 9.808], [5.98, 5.428, 12.003], [9.304, 1.963, 7.531], [4.884, -0.246, 15.034], [8.743, 6.346, 7.716], [9.842, 10.011, 7.638], [8.642, 6.246, 12.23], [4.4, 3.028, 5.378], [8.156, 9.055, 9.856], [3.531, 5.275, 6.772], [5.091, 4.205, 9.808], [9.18, 3.661, 12.175], [7.236, 1.981, 5.626], [2.794, 10.474, 6.29], [9.833, 9.723, 6.038], [7.792, 6.409, 5.188], [5.756, 1.57, 11.59], [6.961, 1.029, 12.447], [3.943, 6.858, 6.398], [9.764, 0.677, 9.896], [7.516, 4.09, 8.811], [9.36, 9.654, 12.093], [2.828, 7.73, 5.585], [3.059, 2.506, 7.413], [2.815, 0.906, 7.643], [5.847, 9.365, 13.981], [1.893, -0.465, 19.078], [1.311, 1.582, 14.869], [0.077, 9.023, 14.544], [0.272, 4.49, 18.108], [-0.204, 5.079, 22.738], [-0.019, 1.894, 17.257], [-0.316, 0.903, 19.06], [1.44, 8.565, 17.831], [1.547, 7.743, 21.634], [6.795, 5.08, 22.738], [1.957, 9.522, 16.195], [8.307, 5.117, 18.625], [6.796, 6.332, 21.155], [4.974, 2.33, 19.566], [8.545, 7.743, 21.637], [8.734, 2.327, 19.491], [6.794, 3.608, 21.351], [5.042, 2.492, 21.641], [-0.206, 8.858, 21.351], [8.544, 3.932, 23.166], [6.797, -0.173, 22.744], [6.793, 1.081, 21.163], [3.9, 7.332, 14.714], [-0.205, -0.174, 22.745], [5.05, 9.18, 23.166], [1.545, 3.929, 23.168], [1.681, 3.115, 17.527], [0.665, 5.413, 12.144], [6.798, 8.86, 21.347], [-0.319, 7.274, 17.366], [6.692, 6.244, 19.08], [8.289, -0.03, 18.935], [5.04, 1.124, 23.117], [8.048, 8.548, 15.501], [1.544, 6.372, 23.106], [-0.423, 6.096, 19.027], [5.045, 6.374, 23.108], [3.294, 5.079, 22.737], [3.536, 0.775, 19.107], [3.292, 3.606, 21.348], [8.543, 9.178, 23.169], [8.547, 1.122, 23.117], [3.08, 5.792, 15.867], [5.203, 4.998, 18.861], [5.835, 7.529, 15.572], [1.543, 1.119, 23.119], [2.087, 8.426, 14.349], [5.043, 3.934, 23.163], [0.23, 0.186, 15.704], [5.023, 7.464, 19.573], [5.052, 2.998, 12.194], [1.543, 2.489, 21.643], [-0.205, 6.331, 21.153], [3.296, 6.332, 21.153], [1.548, 9.177, 23.164], [-0.218, 9.873, 17.588], [8.548, 6.372, 23.11], [2.909, 4.689, 17.88], [1.482, 7.167, 19.482], [-0.205, 1.079, 21.161], [2.998, 7.228, 17.405], [5.261, -0.085, 18.831], [8.543, 2.491, 21.642], [3.523, 6.226, 19.08], [3.292, 1.08, 21.161], [5.048, 7.743, 21.634], [6.823, 2.467, 17.461], [3.297, -0.174, 22.744], [3.3, 8.859, 21.35], [8.523, 7.496, 19.541], [6.718, 1.242, 19.054], [-0.205, 3.606, 21.351], [6.728, 7.204, 17.358], [8.801, 3.485, 17.249], [8.023, -0.403, 13.681], [9.447, 4.487, 15.325], [4.342, 9.084, 12.202], [9.626, 6.807, 15.076], [5.114, 9.3, 16.315], [5.017, 1.36, 15.171], [2.82, 3.774, 15.565], [4.894, 3.461, 17.181], [-0.329, 2.926, 13.922], [2.407, 8.367, 12.481], [1.483, 2.232, 19.433], [3.225, 2.029, 13.988], [3.463, 10.128, 14.155], [3.376, 4.986, 11.724], [9.162, 1.119, 14.818], [5.055, 5.507, 16.079], [7.019, 6.59, 14.162], [8.3, 8.746, 17.649]]}, "run_times": ["melt and quench of 2 cells with the learned potential PET-MAD, 64 runs (164 atoms): 2,762 to 4,802 s each on 4 vCPUs (AMD EPYC, Intel Xeon).", "r²SCAN relaxation in VASP, 128 runs (164 atoms): 996 to 7,577 s each on 16 vCPUs (AMD EPYC, Intel Xeon).", "HSE06 single point in VASP, 4 runs (164 atoms): 1,537 to 2,194 s each on 16 vCPUs (AMD EPYC, Intel Xeon)."]}